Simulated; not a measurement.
{"pair": "Ne–Ne", "atomic_numbers": [10, 10], "series": ["Short-range repulsion between Ne and another atom", "Short-range repulsion between two atoms of one element"], "about": "The energy of two neutral atoms as they're pushed together, over that of the separate atoms in the same method. It sets how an ion scatters and slows in plasma etching, sputtering and implantation. Each value is that of the lowest electronic state found with the nuclei at rest. A real collision can be too fast to stay in that state, and can eject electrons, and in a solid the neighbours change the last few eV.", "method": "All-electron calculations in PySCF, spin-unrestricted, with scalar relativity (spin-free X2C), Gaussian nuclei, density fitting and no spin–orbit coupling. The basis is Dyall's uncontracted all-electron triple-zeta one, to which we added even-tempered diffuse functions, and d and f functions in its gaps. It has no counterpoise correction. Of the functionals, r²SCAN is the main one, and only ωB97M-V has a term for dispersion.", "search": "At each distance r²SCAN searched the spins and the numbers of filled σ, π, δ and φ orbitals, in the like double-zeta basis, with real orbitals and the symmetry C2v. It moved one electron at a time, tried the neighbouring distances' configurations and orbitals, and tried opposite spins on the two atoms. The other methods ranked up to twelve of its configurations within 2 eV of its lowest, in that basis. Its own lowest few and each of theirs were then run in the triple-zeta basis, where each method gives its lowest. They all start from r²SCAN's orbitals, so they can miss a state that it puts higher or lacks, as where Hartree–Fock would part the two spins further, or slide into another of the same symmetry. No solution's stability was tested, so one may be a saddle point, and too high. For each free atom, up to eight within 2 eV were run in every method. A d-block atom was also run from every high-spin filling of its s and d orbitals, and of their hybrids. Under about 100 eV, Hartree–Fock then made a like search of its own for the pair, and gives the lower of its two results. MP2 and CCSD(T) weren't run on that search's states.", "correlated_methods": "CCSD(T) is unrestricted MP2 in the triple-zeta basis, plus the difference between CCSD(T) and MP2 in the double-zeta one, without its highest empty orbitals. For the pair it's the lowest over the configurations that are lowest in r²SCAN, ωB97M-V or MP2. A run with an amplitude over 0.6 has broken down, and isn't counted, for the pair or for an atom. CCSD(T) also needs the same Hartree–Fock determinant in both bases. So under 100 eV it isn't given where a jump in the difference between their MP2 correlation energies suggests otherwise, as at about 0.2% of points. MP2 and CCSD(T) correlate all 20 electrons.", "formulas": "ZBL, Kr–C and Molière aren't calculations of this pair. They're the general screened Coulomb formulas that simulators of sputtering and implantation use, with the last two on Firsov's screening length, as in SDTrimSP's manual (Mutzke et al., report IPP 2019-02).", "numerical_checks": "A sample of 89 pairs was searched again, about twice as widely. Atoms with open d shells are the hardest to search, and there is one such atom in 39 of those pairs, and two in 14. Of the sample's 1845 distances, the second search was over 0.05 eV lower at 5 (at worst by 0.08 eV, for Mg–La at 2.2 Å, or 4% of its energy of 2.11 eV), and the first at 4 (at worst by 0.12 eV, for Br–Zr at 2 Å, or 7.1% of its energy of -1.67 eV). At 24 test geometries of 12 pairs, a much finer grid, exact integrals on the same density, and dropping fewer nearly dependent functions each moved r²SCAN's repulsion by at most 0.004 eV, and at most 0.7%.", "lab_check": "Pairs of noble gases missed our check against 26 curves of 14 pairs, which were fitted to the scattering of fast beams between 1954 and 1974, and mostly come from one review (Leonas, Sov. Phys. Usp. 15, 266 (1973)). At the middles of those curves, from 0.4 to 78 eV, r²SCAN's closest approach is off by a mean 5.4% (the mark was 5%, the signed mean is +3.7% and the worst 13%), CCSD(T)'s by 5.4% and the ZBL formula's by 9.7%. In its changes between pairs, of a mean 0.61 Å, r²SCAN is off by 21% (the mark was a third), with the right sign in 219 of the 222 over 0.1 Å.", "free_atoms_in_r²SCAN": {"Ne": {"spin": 0, "highest_filled_level_eV": -13.97}}, "energies_eV": [{"distance_Å": 0.1, "r²SCAN": 7646.8, "LDA": 7640.4, "PBE0": 7646.4, "ωB97M-V": 7649.0, "Hartree–Fock": 7649.3, "MP2": 7648.1, "CCSD(T)": 7647.9, "ZBL": 7328.6, "Kr–C": 7721.1, "Molière": 7365.0}, {"distance_Å": 0.125, "r²SCAN": 5365.9, "LDA": 5358.7, "PBE0": 5365.0, "ωB97M-V": 5367.0, "Hartree–Fock": 5367.8, "MP2": 5366.5, "CCSD(T)": 5366.2, "ZBL": 5126.8, "Kr–C": 5430.7, "Molière": 5190.9}, {"distance_Å": 0.15, "r²SCAN": 3960.5, "LDA": 3953.1, "PBE0": 3959.3, "ωB97M-V": 3961.0, "Hartree–Fock": 3962.6, "MP2": 3960.6, "CCSD(T)": 3960.3, "ZBL": 3763.4, "Kr–C": 4011.0, "Molière": 3839.5}, {"distance_Å": 0.2, "r²SCAN": 2396.4, "LDA": 2389.0, "PBE0": 2394.9, "ωB97M-V": 2396.3, "Hartree–Fock": 2397.8, "MP2": 2396.7, "CCSD(T)": 2396.2, "ZBL": 2225.3, "Kr–C": 2409.4, "Molière": 2313.1}, {"distance_Å": 0.25, "r²SCAN": 1569.9, "LDA": 1564.1, "PBE0": 1568.9, "ωB97M-V": 1570.4, "Hartree–Fock": 1571.4, "MP2": 1571.5, "CCSD(T)": 1570.8, "ZBL": 1425.7, "Kr–C": 1574.3, "Molière": 1520.6}, {"distance_Å": 0.3, "r²SCAN": 1060.8, "LDA": 1056.3, "PBE0": 1060.3, "ωB97M-V": 1061.6, "Hartree–Fock": 1061.8, "MP2": 1062.6, "CCSD(T)": 1062.1, "ZBL": 963.3, "Kr–C": 1086.6, "Molière": 1061.6}, {"distance_Å": 0.35, "r²SCAN": 732.3, "LDA": 728.0, "PBE0": 731.8, "ωB97M-V": 733.1, "Hartree–Fock": 733.0, "MP2": 734.0, "CCSD(T)": 733.8, "ZBL": 676.5, "Kr–C": 779.5, "Molière": 774.6}, {"distance_Å": 0.4, "r²SCAN": 514.5, "LDA": 510.4, "PBE0": 513.7, "ωB97M-V": 514.7, "Hartree–Fock": 515.7, "MP2": 515.6, "CCSD(T)": 515.1, "ZBL": 489.6, "Kr–C": 575.4, "Molière": 584.3}, {"distance_Å": 0.45, "r²SCAN": 368.7, "LDA": 365.0, "PBE0": 367.8, "ωB97M-V": 368.6, "Hartree–Fock": 369.0, "MP2": 369.4, "CCSD(T)": 368.9, "ZBL": 363.0, "Kr–C": 434.3, "Molière": 452.2}, {"distance_Å": 0.5, "r²SCAN": 269.6, "LDA": 266.3, "PBE0": 268.6, "ωB97M-V": 269.4, "Hartree–Fock": 269.5, "MP2": 270.0, "CCSD(T)": 269.6, "ZBL": 274.6, "Kr–C": 333.8, "Molière": 357.1}, {"distance_Å": 0.6, "r²SCAN": 153.4, "LDA": 150.7, "PBE0": 152.5, "ωB97M-V": 153.2, "Hartree–Fock": 153.0, "MP2": 153.7, "CCSD(T)": 153.3, "ZBL": 165.0, "Kr–C": 205.7, "Molière": 232.6}, {"distance_Å": 0.7, "r²SCAN": 95.84, "LDA": 93.53, "PBE0": 95.01, "ωB97M-V": 95.53, "Hartree–Fock": 95.31, "MP2": 96.09, "CCSD(T)": 95.69, "ZBL": 104.2, "Kr–C": 132.6, "Molière": 157.9}, {"distance_Å": 0.8, "r²SCAN": 66.42, "LDA": 64.4, "PBE0": 65.69, "ωB97M-V": 66.04, "Hartree–Fock": 66.04, "MP2": 66.73, "CCSD(T)": 66.33, "ZBL": 68.38, "Kr–C": 88.49, "Molière": 110.2}, {"distance_Å": 0.9, "r²SCAN": 50.05, "LDA": 48.49, "PBE0": 49.89, "ωB97M-V": 50.37, "Hartree–Fock": 50.94, "MP2": 51.08, "CCSD(T)": 50.97, "ZBL": 46.19, "Kr–C": 60.74, "Molière": 78.35}, {"distance_Å": 1.0, "r²SCAN": 35.81, "LDA": 34.39, "PBE0": 35.61, "ωB97M-V": 36.04, "Hartree–Fock": 35.83, "MP2": 36.4, "CCSD(T)": 36.32, "ZBL": 31.94, "Kr–C": 42.67, "Molière": 56.53}, {"distance_Å": 1.1, "r²SCAN": 23.67, "LDA": 22.52, "PBE0": 23.58, "ωB97M-V": 23.7, "Hartree–Fock": 24.52, "MP2": 23.83, "CCSD(T)": 23.84, "ZBL": 22.51, "Kr–C": 30.55, "Molière": 41.24}, {"distance_Å": 1.2, "r²SCAN": 15.08, "LDA": 14.24, "PBE0": 15.0, "ωB97M-V": 15.08, "Hartree–Fock": 15.49, "MP2": 15.11, "CCSD(T)": 15.1, "ZBL": 16.12, "Kr–C": 22.22, "Molière": 30.35}, {"distance_Å": 1.3, "r²SCAN": 9.513, "LDA": 8.877, "PBE0": 9.467, "ωB97M-V": 9.528, "Hartree–Fock": 9.759, "MP2": 9.526, "CCSD(T)": 9.513, "ZBL": 11.71, "Kr–C": 16.37, "Molière": 22.5}, {"distance_Å": 1.4, "r²SCAN": 5.981, "LDA": 5.488, "PBE0": 5.967, "ωB97M-V": 6.004, "Hartree–Fock": 6.151, "MP2": 5.999, "CCSD(T)": 5.982, "ZBL": 8.609, "Kr–C": 12.19, "Molière": 16.78}, {"distance_Å": 1.5, "r²SCAN": 3.752, "LDA": 3.366, "PBE0": 3.758, "ωB97M-V": 3.778, "Hartree–Fock": 3.881, "MP2": 3.776, "CCSD(T)": 3.758, "ZBL": 6.401, "Kr–C": 9.161, "Molière": 12.58}, {"distance_Å": 1.6, "r²SCAN": 2.346, "LDA": 2.044, "PBE0": 2.366, "ωB97M-V": 2.372, "Hartree–Fock": 2.451, "MP2": 2.376, "CCSD(T)": 2.358, "ZBL": 4.809, "Kr–C": 6.936, "Molière": 9.476}, {"distance_Å": 1.8, "r²SCAN": 0.902, "LDA": 0.717, "PBE0": 0.933, "ωB97M-V": 0.926, "Hartree–Fock": 0.979, "MP2": 0.936, "CCSD(T)": 0.922, "ZBL": 2.792, "Kr–C": 4.048, "Molière": 5.435}, {"distance_Å": 2.0, "r²SCAN": 0.332, "LDA": 0.221, "PBE0": 0.361, "ωB97M-V": 0.352, "Hartree–Fock": 0.391, "MP2": 0.363, "CCSD(T)": 0.353, "ZBL": 1.676, "Kr–C": 2.406, "Molière": 3.157}, {"distance_Å": 2.2, "r²SCAN": 0.111, "LDA": 0.046, "PBE0": 0.135, "ωB97M-V": 0.128, "Hartree–Fock": 0.156, "MP2": 0.137, "CCSD(T)": 0.13, "ZBL": 1.037, "Kr–C": 1.45, "Molière": 1.852}, {"distance_Å": 2.4, "r²SCAN": 0.029, "LDA": -0.009, "PBE0": 0.046, "ωB97M-V": 0.042, "Hartree–Fock": 0.062, "MP2": 0.048, "CCSD(T)": 0.044, "ZBL": 0.658, "Kr–C": 0.883, "Molière": 1.096}, {"distance_Å": 2.6, "r²SCAN": 0.002, "LDA": -0.02, "PBE0": 0.012, "ωB97M-V": 0.01, "Hartree–Fock": 0.025, "MP2": 0.015, "CCSD(T)": 0.012, "ZBL": 0.427, "Kr–C": 0.542, "Molière": 0.653}], "closest_approach": {"about": "The turning point of a head-on collision with that energy in the centre-of-mass frame, by interpolating each method's energies.", "values": [{"energy_eV": 1, "distance_Å": {"r²SCAN": 1.779, "LDA": 1.738, "PBE0": 1.785, "ωB97M-V": 1.784, "Hartree–Fock": 1.795, "MP2": 1.786, "CCSD(T)": 1.783, "ZBL": 2.216, "Kr–C": 2.35, "Molière": 2.435}, "formulas'_errors_in_%_of_r²SCAN's_distance": {"ZBL": 24.6, "Kr–C": 32.1, "Molière": 36.9}, "of_the_methods_but_Hartree–Fock": {"spread_in_%_of_r²SCAN's_distance": 2.7, "against_ZBL": "all stop the atoms closer together"}}, {"energy_eV": 3, "distance_Å": {"r²SCAN": 1.548, "LDA": 1.523, "PBE0": 1.549, "ωB97M-V": 1.55, "Hartree–Fock": 1.556, "MP2": 1.55, "CCSD(T)": 1.548, "ZBL": 1.773, "Kr–C": 1.914, "Molière": 2.019}, "formulas'_errors_in_%_of_r²SCAN's_distance": {"ZBL": 14.5, "Kr–C": 23.7, "Molière": 30.4}, "of_the_methods_but_Hartree–Fock": {"spread_in_%_of_r²SCAN's_distance": 1.7, "against_ZBL": "all stop the atoms closer together"}}, {"energy_eV": 10, "distance_Å": {"r²SCAN": 1.289, "LDA": 1.275, "PBE0": 1.288, "ωB97M-V": 1.289, "Hartree–Fock": 1.295, "MP2": 1.289, "CCSD(T)": 1.289, "ZBL": 1.351, "Kr–C": 1.469, "Molière": 1.581}, "formulas'_errors_in_%_of_r²SCAN's_distance": {"ZBL": 4.8, "Kr–C": 14.0, "Molière": 22.6}, "of_the_methods_but_Hartree–Fock": {"spread_in_%_of_r²SCAN's_distance": 1.1, "against_ZBL": "all stop the atoms closer together"}}, {"energy_eV": 30, "distance_Å": {"r²SCAN": 1.045, "LDA": 1.034, "PBE0": 1.043, "ωB97M-V": 1.046, "Hartree–Fock": 1.048, "MP2": 1.047, "CCSD(T)": 1.047, "ZBL": 1.018, "Kr–C": 1.106, "Molière": 1.204}, "formulas'_errors_in_%_of_r²SCAN's_distance": {"ZBL": -2.6, "Kr–C": 5.8, "Molière": 15.2}, "of_the_methods_but_Hartree–Fock": {"spread_in_%_of_r²SCAN's_distance": 1.3, "against_ZBL": "all stop the atoms farther apart"}}, {"energy_eV": 100, "distance_Å": {"r²SCAN": 0.69, "LDA": 0.684, "PBE0": 0.688, "ωB97M-V": 0.689, "Hartree–Fock": 0.689, "MP2": 0.69, "CCSD(T)": 0.69, "ZBL": 0.709, "Kr–C": 0.769, "Molière": 0.828}, "formulas'_errors_in_%_of_r²SCAN's_distance": {"ZBL": 2.8, "Kr–C": 11.5, "Molière": 20.0}, "of_the_methods_but_Hartree–Fock": {"spread_in_%_of_r²SCAN's_distance": 0.9, "against_ZBL": "all stop the atoms closer together"}}, {"energy_eV": 300, "distance_Å": {"r²SCAN": 0.4825, "LDA": 0.4807, "PBE0": 0.4821, "ωB97M-V": 0.4825, "Hartree–Fock": 0.4826, "MP2": 0.4828, "CCSD(T)": 0.4826, "ZBL": 0.4838, "Kr–C": 0.521, "Molière": 0.539}, "formulas'_errors_in_%_of_r²SCAN's_distance": {"ZBL": 0.3, "Kr–C": 8.0, "Molière": 11.7}, "of_the_methods_but_Hartree–Fock": {"spread_in_%_of_r²SCAN's_distance": 0.4, "against_ZBL": "all stop the atoms closer together"}}, {"energy_eV": 1000, "distance_Å": {"r²SCAN": 0.3078, "LDA": 0.3072, "PBE0": 0.3077, "ωB97M-V": 0.3079, "Hartree–Fock": 0.3079, "MP2": 0.3081, "CCSD(T)": 0.308, "ZBL": 0.295, "Kr–C": 0.312, "Molière": 0.309}, "formulas'_errors_in_%_of_r²SCAN's_distance": {"ZBL": -4.2, "Kr–C": 1.4, "Molière": 0.4}, "of_the_methods_but_Hartree–Fock": {"spread_in_%_of_r²SCAN's_distance": 0.3, "against_ZBL": "all stop the atoms farther apart"}}, {"energy_eV": 3000, "distance_Å": {"r²SCAN": 0.1763, "LDA": 0.176, "PBE0": 0.1762, "ωB97M-V": 0.1763, "Hartree–Fock": 0.1764, "MP2": 0.1763, "CCSD(T)": 0.1763, "ZBL": 0.1704, "Kr–C": 0.1772, "Molière": 0.173}, "formulas'_errors_in_%_of_r²SCAN's_distance": {"ZBL": -3.3, "Kr–C": 0.5, "Molière": -1.9}, "of_the_methods_but_Hartree–Fock": {"spread_in_%_of_r²SCAN's_distance": 0.1, "against_ZBL": "all stop the atoms farther apart"}}]}, "momentum_transfer_cross_section": {"about": "The classical scattering integral of 1 − cos θ over the impact area, at that energy in the centre-of-mass frame, by our own quadrature. A calculated curve counts only where it's positive, so the pair's attraction is left out. The nuclear stopping is the energy that the moving atom loses to one at rest, integrated over the impact area, and so is that area times half its loss in a head-on collision. It's for the elements' mean masses, and leaves out electronic stopping.", "values": [{"energy_eV": 100, "area_Å²": {"r²SCAN": 2.05, "LDA": 2.0, "PBE0": 2.03, "ωB97M-V": 2.04, "Hartree–Fock": 2.05, "MP2": 2.06, "CCSD(T)": 2.05, "ZBL": 2.01, "Kr–C": 2.37, "Molière": 2.8}, "formulas'_errors_in_%_of_r²SCAN's_area": {"ZBL": -1.7, "Kr–C": 15.9, "Molière": 36.8}, "nuclear_stopping": {"Ne on Ne": {"energy_in_the_laboratory_eV": 200, "eV_Å²": {"r²SCAN": 205.0, "ZBL": 201.0}}}}, {"energy_eV": 300, "area_Å²": {"r²SCAN": 0.955, "LDA": 0.945, "PBE0": 0.952, "ωB97M-V": 0.955, "Hartree–Fock": 0.954, "MP2": 0.957, "CCSD(T)": 0.956, "ZBL": 0.982, "Kr–C": 1.15, "Molière": 1.28}, "formulas'_errors_in_%_of_r²SCAN's_area": {"ZBL": 2.8, "Kr–C": 20.2, "Molière": 34.5}, "nuclear_stopping": {"Ne on Ne": {"energy_in_the_laboratory_eV": 600, "eV_Å²": {"r²SCAN": 287.0, "ZBL": 295.0}}}}, {"energy_eV": 1000, "area_Å²": {"r²SCAN": 0.412, "LDA": 0.41, "PBE0": 0.411, "ωB97M-V": 0.412, "Hartree–Fock": 0.412, "MP2": 0.412, "CCSD(T)": 0.412, "ZBL": 0.393, "Kr–C": 0.448, "Molière": 0.458}, "formulas'_errors_in_%_of_r²SCAN's_area": {"ZBL": -4.5, "Kr–C": 8.9, "Molière": 11.3}, "nuclear_stopping": {"Ne on Ne": {"energy_in_the_laboratory_eV": 2000, "eV_Å²": {"r²SCAN": 412.0, "ZBL": 393.0}}}}, {"energy_eV": 3000, "area_Å²": {"r²SCAN": 0.158, "LDA": 0.158, "PBE0": 0.158, "ωB97M-V": 0.158, "Hartree–Fock": 0.158, "MP2": 0.158, "CCSD(T)": 0.158, "ZBL": 0.146, "Kr–C": 0.161, "Molière": 0.156}, "formulas'_errors_in_%_of_r²SCAN's_area": {"ZBL": -7.8, "Kr–C": 1.6, "Molière": -1.4}, "nuclear_stopping": {"Ne on Ne": {"energy_in_the_laboratory_eV": 6000, "eV_Å²": {"r²SCAN": 475.0, "ZBL": 437.0}}}}]}, "electronic_states": {"about": "In r²SCAN. The screening is the energy as a share of the bare nuclei's repulsion. The spin is the excess of electrons with one spin over those with the other, or 2S. Where S² is well over S(S + 1), the determinant mixes several spin states, and its spin needn't be the true ground state's. Other methods' spins are given where their lowest configuration's differs. A dipole is positive if the second atom's end is. The next configuration's energy is over the lowest's, and is given only where one that was run lies within 1 eV. It has to differ in its numbers of σ, π, δ or φ electrons, or of doubly filled orbitals.", "values": [{"distance_Å": 0.1, "screening": 0.531, "electrons": "12 σ, 8 π", "spin": 2, "S²": 2.0, "highest_filled_level_eV": -2.34, "next_configuration_eV": 0.88, "starts_tried": 11}, {"distance_Å": 0.125, "screening": 0.466, "electrons": "12 σ, 8 π", "spin": 0, "S²": 0.3, "highest_filled_level_eV": -2.0, "spin_in_other_methods": {"Hartree–Fock": 2}, "next_configuration_eV": 0.69, "starts_tried": 8}, {"distance_Å": 0.15, "screening": 0.413, "electrons": "12 σ, 8 π", "spin": 0, "S²": 0.0, "highest_filled_level_eV": -4.4, "starts_tried": 8}, {"distance_Å": 0.2, "screening": 0.333, "electrons": "12 σ, 8 π", "spin": 0, "S²": 0.0, "highest_filled_level_eV": -9.8, "starts_tried": 9}, {"distance_Å": 0.25, "screening": 0.273, "electrons": "12 σ, 8 π", "spin": 2, "S²": 2.03, "highest_filled_level_eV": -7.5, "next_configuration_eV": 0.36, "starts_tried": 15}, {"distance_Å": 0.3, "screening": 0.221, "electrons": "12 σ, 8 π", "spin": 4, "S²": 6.04, "highest_filled_level_eV": -5.61, "next_configuration_eV": 0.32, "starts_tried": 14}, {"distance_Å": 0.35, "screening": 0.178, "electrons": "11 σ, 9 π", "spin": 4, "S²": 6.0, "highest_filled_level_eV": -5.47, "spin_in_other_methods": {"LDA": 0, "ωB97M-V": 0, "CCSD(T)": 0}, "next_configuration_eV": 0.09, "starts_tried": 17}, {"distance_Å": 0.4, "screening": 0.143, "electrons": "11 σ, 9 π", "spin": 2, "S²": 2.0, "highest_filled_level_eV": -3.95, "spin_in_other_methods": {"LDA": 0, "PBE0": 0, "ωB97M-V": 0, "MP2": 0, "CCSD(T)": 0}, "next_configuration_eV": 0.04, "starts_tried": 12}, {"distance_Å": 0.45, "screening": 0.115, "electrons": "12 σ, 8 π", "spin": 0, "S²": 0.0, "highest_filled_level_eV": -4.3, "spin_in_other_methods": {"Hartree–Fock": 2}, "next_configuration_eV": 0.15, "starts_tried": 11}, {"distance_Å": 0.5, "screening": 0.0936, "electrons": "12 σ, 8 π", "spin": 0, "S²": 0.0, "highest_filled_level_eV": -4.12, "spin_in_other_methods": {"Hartree–Fock": 2}, "next_configuration_eV": 0.32, "starts_tried": 11}, {"distance_Å": 0.6, "screening": 0.0639, "electrons": "12 σ, 8 π", "spin": 0, "S²": 0.0, "highest_filled_level_eV": -3.92, "next_configuration_eV": 0.6, "starts_tried": 8}, {"distance_Å": 0.7, "screening": 0.0466, "electrons": "12 σ, 8 π", "spin": 0, "S²": 0.0, "highest_filled_level_eV": -3.83, "next_configuration_eV": 0.84, "starts_tried": 8}, {"distance_Å": 0.8, "screening": 0.0369, "electrons": "12 σ, 8 π", "spin": 0, "S²": 0.0, "highest_filled_level_eV": -3.78, "starts_tried": 8}, {"distance_Å": 0.9, "screening": 0.0313, "electrons": "12 σ, 8 π", "spin": 2, "S²": 2.0, "highest_filled_level_eV": -2.93, "spin_in_other_methods": {"Hartree–Fock": 0}, "starts_tried": 9}, {"distance_Å": 1.0, "screening": 0.0249, "electrons": "12 σ, 8 π", "spin": 2, "S²": 2.0, "highest_filled_level_eV": -2.69, "spin_in_other_methods": {"LDA": 0, "MP2": 0}, "next_configuration_eV": 0.1, "starts_tried": 9}, {"distance_Å": 1.1, "screening": 0.0181, "electrons": "12 σ, 8 π", "spin": 0, "S²": 0.0, "highest_filled_level_eV": -2.37, "starts_tried": 7}, {"distance_Å": 1.2, "screening": 0.0126, "electrons": "12 σ, 8 π", "spin": 0, "S²": 0.0, "highest_filled_level_eV": -4.5, "starts_tried": 5}, {"distance_Å": 1.3, "screening": 0.00859, "electrons": "12 σ, 8 π", "spin": 0, "S²": 0.0, "highest_filled_level_eV": -6.7, "starts_tried": 5}, {"distance_Å": 1.4, "screening": 0.00582, "electrons": "12 σ, 8 π", "spin": 0, "S²": 0.0, "highest_filled_level_eV": -8.42, "starts_tried": 5}, {"distance_Å": 1.5, "screening": 0.00391, "electrons": "12 σ, 8 π", "spin": 0, "S²": 0.0, "highest_filled_level_eV": -9.72, "starts_tried": 5}, {"distance_Å": 1.6, "screening": 0.00261, "electrons": "12 σ, 8 π", "spin": 0, "S²": 0.0, "highest_filled_level_eV": -10.7, "starts_tried": 5}, {"distance_Å": 1.8, "screening": 0.00113, "electrons": "12 σ, 8 π", "spin": 0, "S²": 0.0, "highest_filled_level_eV": -12.0, "starts_tried": 5}, {"distance_Å": 2.0, "screening": 0.000462, "electrons": "12 σ, 8 π", "spin": 0, "S²": 0.0, "highest_filled_level_eV": -12.76, "starts_tried": 5}, {"distance_Å": 2.2, "screening": 0.00017, "electrons": "12 σ, 8 π", "spin": 0, "S²": 0.0, "highest_filled_level_eV": -13.22, "starts_tried": 5}, {"distance_Å": 2.4, "screening": 4.9e-05, "electrons": "12 σ, 8 π", "spin": 0, "S²": 0.0, "highest_filled_level_eV": -13.5, "starts_tried": 5}, {"distance_Å": 2.6, "screening": 2.88e-06, "electrons": "12 σ, 8 π", "spin": 0, "S²": 0.0, "highest_filled_level_eV": -13.68, "starts_tried": 5}]}, "convergence_with_the_basis": [{"distance_Å": 0.2, "r²SCAN_eV": {"double_zeta": 2415.8, "triple_zeta": 2396.4, "quadruple_zeta": 2396.0}, "triple_over_quadruple_in_%": 0.0}, {"distance_Å": 0.5, "r²SCAN_eV": {"double_zeta": 274.1, "triple_zeta": 269.6, "quadruple_zeta": 269.2}, "triple_over_quadruple_in_%": 0.1}, {"distance_Å": 1.0, "r²SCAN_eV": {"double_zeta": 36.07, "triple_zeta": 35.81, "quadruple_zeta": 35.79}, "triple_over_quadruple_in_%": 0.0}, {"distance_Å": 1.5, "r²SCAN_eV": {"double_zeta": 3.762, "triple_zeta": 3.752, "quadruple_zeta": 3.751}, "triple_over_quadruple_in_%": 0.0}], "against_VASP": {"about": "How close VASP's PAW files can come. These are other runs than those above: r²SCAN without spin and with Fermi smearing of 0.3 eV, for the pair and its atoms, so that both codes treat spin and occupations alike. The values are free energies. VASP had its PBE-made files, a cubic box of 11 Å and the stated cutoff. Its error is against PySCF with all electrons, and includes those of its frozen cores, its overlapping spheres, its cutoff and its box, and that of PySCF's basis. The box's reached 3.5% in tests with Cs, at 3 eV. VASP's error is given as a percentage only where the all-electron repulsion is over 3 eV. A null is a run that didn't converge or finish, as VASP's may not where its spheres overlap far.", "values": [{"distance_Å": 0.6, "all_electrons_eV": 153.3, "VASP_eV": {"Ne at 400 eV": 166.5, "Ne_GW at 900 eV": 220.3}, "error_in_%": {"Ne at 400 eV": 8.6, "Ne_GW at 900 eV": 43.7}}, {"distance_Å": 0.7, "all_electrons_eV": 95.77, "VASP_eV": {"Ne at 400 eV": 110.3, "Ne_GW at 900 eV": 126.6}, "error_in_%": {"Ne at 400 eV": 15.2, "Ne_GW at 900 eV": 32.2}}, {"distance_Å": 0.8, "all_electrons_eV": 66.36, "VASP_eV": {"Ne at 400 eV": 76.19, "Ne_GW at 900 eV": 79.2}, "error_in_%": {"Ne at 400 eV": 14.8, "Ne_GW at 900 eV": 19.3}}, {"distance_Å": 0.9, "all_electrons_eV": 50.06, "VASP_eV": {"Ne at 400 eV": 52.21, "Ne_GW at 900 eV": 54.3}, "error_in_%": {"Ne at 400 eV": 4.3, "Ne_GW at 900 eV": 8.5}}, {"distance_Å": 1.0, "all_electrons_eV": 35.63, "VASP_eV": {"Ne at 400 eV": 35.26, "Ne_GW at 900 eV": 36.68}, "error_in_%": {"Ne at 400 eV": -1.0, "Ne_GW at 900 eV": 3.0}}, {"distance_Å": 1.1, "all_electrons_eV": 23.64, "VASP_eV": {"Ne at 400 eV": 23.26, "Ne_GW at 900 eV": 24.04}, "error_in_%": {"Ne at 400 eV": -1.6, "Ne_GW at 900 eV": 1.7}}, {"distance_Å": 1.2, "all_electrons_eV": 15.08, "VASP_eV": {"Ne at 400 eV": 14.94, "Ne_GW at 900 eV": 15.39}, "error_in_%": {"Ne at 400 eV": -0.9, "Ne_GW at 900 eV": 2.0}}, {"distance_Å": 1.3, "all_electrons_eV": 9.513, "VASP_eV": {"Ne at 400 eV": 9.491, "Ne_GW at 900 eV": 9.744}, "error_in_%": {"Ne at 400 eV": -0.2, "Ne_GW at 900 eV": 2.4}}, {"distance_Å": 1.4, "all_electrons_eV": 5.981, "VASP_eV": {"Ne at 400 eV": 5.984, "Ne_GW at 900 eV": 6.127}, "error_in_%": {"Ne at 400 eV": 0.0, "Ne_GW at 900 eV": 2.4}}, {"distance_Å": 1.5, "all_electrons_eV": 3.752, "VASP_eV": {"Ne at 400 eV": 3.753, "Ne_GW at 900 eV": 3.832}, "error_in_%": {"Ne at 400 eV": 0.0, "Ne_GW at 900 eV": 2.1}}, {"distance_Å": 1.6, "all_electrons_eV": 2.346, "VASP_eV": {"Ne at 400 eV": 2.336, "Ne_GW at 900 eV": 2.385}}, {"distance_Å": 1.8, "all_electrons_eV": 0.902, "VASP_eV": {"Ne at 400 eV": 0.903, "Ne_GW at 900 eV": 0.908}}]}, "run_times": ["a free atom's levels in PySCF, in r²SCAN and then Hartree–Fock, to choose its frozen core (1 atoms): 2 s on 16 vCPUs (AMD EPYC).", "all-electron runs of a free atom in PySCF: a search of its configurations in r²SCAN, and then LDA, PBE0, ωB97M-V, Hartree–Fock, MP2 and CCSD(T) (1 atoms): 5 s on 16 vCPUs (AMD EPYC).", "all-electron runs of the pair at each distance in PySCF: a search of its configurations in r²SCAN, and then LDA, PBE0, ωB97M-V, Hartree–Fock, MP2 and CCSD(T) (2 atoms): 668 s on 16 vCPUs (Intel Xeon).", "a search of the pair's configurations, in all-electron Hartree–Fock in PySCF (2 atoms): 31 s on 16 vCPUs (AMD EPYC).", "all-electron r²SCAN single points without spin in PySCF, of the pair and its atoms (2 atoms): 25 s on 16 vCPUs (Intel Xeon)."]}